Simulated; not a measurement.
{"formula": "WSe2", "space_group": "P-6m2", "property": "refractive index and optical absorption", "method": {"name": "r²SCAN with spin–orbit coupling, by independent particles, with the shift that would give HSE06's gap without the coupling, and without excitons, local fields or phonons", "program": "dft", "known_error": "In our tests it missed 15 measured gaps of compounds of Tl, Pb or Bi by 0.4 eV on average, mostly too low, and eight refractive indices were 4% too high."}, "notes": ["Each transition is smeared by 0.1 eV, which limits how well an onset is placed.", "Local fields would lower the index and the absorption most for light polarised perpendicular to its layers. In our tests on four layered semiconductors, that index less the one within the layers was 0.2 to 0.6 too high, so a large birefringence may be half the real one, and a small one many times too small or of the wrong sign.", "The onsets share the error of HSE06's gap. In our tests on 150 semiconductors to which it gave 1 to 4 eV, HSE06 missed the measured gap by 0.3 eV on average, and was up to about 1 eV too narrow in ionic ones.", "The remaining notes are on the crystal's structure and ground state.", "The gap in r²SCAN+rVV10 is typically 20 to 30% too narrow, by our tests.", "With spin–orbit coupling a gap in r²SCAN+rVV10 is usually too narrow, so it needn't be nearer the real one than the gap without."], "caution": "Some of these results are doubtful; see the notes after them.", "structure": {"cell": {"a": 3.303, "c": 26.503}, "sites": [["W", "1a", 0, 0, 0], ["W", "1d", "1/3", "2/3", 0.5], ["W", "2g", 0, 0, 0.2517], ["Se", "2g", 0, 0, 0.4372], ["Se", "2h", "1/3", "2/3", 0.0628], ["Se", "2i", "2/3", "1/3", 0.1889], ["Se", "2i", "2/3", "1/3", 0.3145]], "relaxed_in": "r²SCAN+rVV10", "starting_structure": "a calculated one from the Open Quantum Materials Database"}, "values": {"refractive_index_at_long_wavelengths": 3.43, "electronic_permittivity": 11.8, "refractive_index_at_589_nm": 4.06, "refractive_index_at_589_nm_by_polarisation": {"across c": 4.43, "along c": 3.2}, "birefringence_at_long_wavelengths": 0.702, "birefringence_at_589_nm": 1.232, "abbe_number": null, "onset_of_direct_absorption_at_1_per_μm_eV": 1.69, "onset_above_band_gap_eV": 0.24, "onset_of_direct_absorption_at_10_per_μm_eV": 2.22, "direct_absorption_at_589_nm_per_μm": 6.7, "efficiency_of_an_ideal_solar_cell_0.5_μm_thick_by_direct_absorption_percent": 24.0}, "measured": ["Measured on WSe2 (P63/mmc): refractive index 4.5 (at 589 nm, only one index listed).", "Measured on WSe2 (2H, P63/mmc): refractive index 4.35 (single crystal, in the basal plane, 298 K, long-wavelength limit, interference fringes).", "Measured on WSe2 (P63/mmc): refractive index 4.5.", "Measured on WSe2 (P63/mmc): refractive index 3.99 (at 1550 nm, in the basal plane, spectroscopic ellipsometry).", "Measured on WSe2 (layered, uniaxial, P63/mmc): size of the birefringence 1.34 (at 1550 nm, optically negative, spectroscopic ellipsometry)."], "ground_state": {"method": "r²SCAN+rVV10", "program": "dft", "energy_above_hull_meV_per_atom": 5, "magnetic_order": "none"}, "notes_on_the_results": {"notes": ["Every transition is moved up by 0.33 eV, which without the coupling would make the least direct gap 1.96 eV, as in HSE06. The coupling narrows r²SCAN's least direct gap by 0.29 eV, to 1.34 eV, which the shift makes 1.67 eV. It narrows r²SCAN's band gap by 0.12 eV, and the same change turns the 1.57 eV in HSE06 into 1.45 eV.", "Some polarisation reaches 1 per μm at 1.67 eV, and at 2.52 eV all of them do, a spread of 0.85 eV. By axis, it is first reached at 1.67 eV across c and 2.52 eV along c.", "Up to 9 eV, the mean ε₂, smoothed, has peaks of 15 at 3.3 eV and 13 at 5.6 eV.", "Light of 589 nm lies above the direct gap, so the index there is the real part of a complex one, which we haven't tested and which can change fast with the wavelength. The mean index rises by 0.2701 from 656 to 486 nm, for an Abbe number of 11.4, which doesn't count, since the crystal absorbs at or near those wavelengths.", "Sunlight (AM1.5G) offers 31.0 mA/cm² above the band gap of 1.45 eV, of which a film 500 nm thick on a mirror, with no reflection at its front, absorbs 22.8 by direct transitions. With only the radiative loss of a perfect absorber with that gap, a film's efficiency would be 24.0%.", "Without the coupling, by the same functional and shift, absorption would reach 1 per μm at 1.96 eV, which is 0.39 eV above its band gap of 1.57 eV; the spread between polarisations would be 0.78 eV; at 589 nm the absorption would be 13 per μm and the index 4.22; a film's efficiency would be 17.8%.", "The remaining notes are on the crystal's structure and ground state.", "The crystal lies 5 meV per atom above another structure of this formula, a measured one (COD 9012193) in space group P6_3/mmc."]}, "run_times": {"this_property": ["r²SCAN single point, 2 runs (12 atoms): 8 s (49 k-points) and 29 s (242 k-points) on 4 vCPUs (AMD EPYC).", "r²SCAN single point with band energies, 2 runs (12 atoms, 49 k-points): 18 s (bands at 18 k-points) and 31 s (bands at 47 k-points) on 4 vCPUs (AMD EPYC).", "HSE06 single point with band energies (12 atoms, 64 k-points, bands at 4 k-points): 64 s on 16 vCPUs (AMD EPYC).", "r²SCAN+SOC single point with band energies (12 atoms, 49 k-points, with a search for the band edges over many further k-points): 18 s on 16 vCPUs (AMD EPYC).", "r²SCAN+SOC single point with independent-particle optics (12 atoms, 64 k-points, 8,000-point k-mesh for the optics, 136 empty bands): 33 min on 32 vCPUs (AMD EPYC).", "r²SCAN single point with independent-particle optics (12 atoms, 64 k-points, 8,000-point k-mesh for the optics, 68 empty bands): 6.4 min on 16 vCPUs (AMD EPYC).", "r²SCAN single point with independent-particle optics (12 atoms, 162 k-points, 68 empty bands): 16 min on 4 vCPUs (AMD EPYC).", "Together these used 21 vCPU-hours."]}}